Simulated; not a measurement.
{"formula": "Ru2MnAl", "space_group": "Fm-3m", "property": "surface energy and work function", "of": {"face": "(1 0 0)", "terminations": ["2 Ru, with MnAl at 1.49 Å beneath it as cut", "MnAl, with 2 Ru at 1.49 Å beneath it as cut"]}, "method": {"name": "r²SCAN on a slab", "program": "dft", "known_error": "In our r²SCAN tests on four faces of Fe and Ni, work functions were 0.25 to 1.0 eV too low, and Fe's mean surface energy matched measurement; other magnets' are untested."}, "notes": ["The slab was started in the crystal's magnetic order, and no other was tried at the face.", "The surface stress is rough: in our test on one face of a metal, it went from 0.8 to 1.9 N/m with the mesh and the thickness.", "The moments are sizes, for each element's outermost atoms, however deep those lie. Each is within a sphere whose radius is about 0.4 of its atom's shortest bond, so a change in that bond at the face changes the value by that alone.", "The cut breaks 22.6 Ru–Al (2.57 to 2.58 Å), 22.6 Ru–Mn (2.57 to 2.58 Å), 11.3 Mn–Al (2.97 Å) and 11.3 Ru–Ru (2.97 Å) bonds per nm², for the two new faces together.", "The slab's two sides differ, so its energy and stress are their means, and any pair of numbers is in the order of the terminations.", "The slab is bare and stoichiometric. A learned potential (PET-OMat) chose its cut and starting positions, from which r²SCAN relaxed it, with its middle held. A reconstruction may have been missed, and no other thickness was tried.", "The remaining notes are on the crystal's structure and ground state.", "r²SCAN can give a metal moments that are too large, or that the real one lacks, and can choose the wrong order."], "structure": {"cell": {"a": 5.946}, "sites": [["Ru", "8c", 0.25, 0.25, 0.25], ["Mn", "4a", 0, 0, 0], ["Al", "4b", 0.5, 0.5, 0.5]], "relaxed_in": "r²SCAN", "starting_structure": "a calculated one from the Open Quantum Materials Database", "slab": {"atoms": 32, "thickness_A": 11.9, "surface_cell": {"a": 4.21, "b": 8.4, "gamma": 90.0}}}, "values": {"mean_surface_energy_J_per_m2": 2.75, "work_function_eV": [4.01, 3.41], "mean_tensile_surface_stress_averaged_over_directions_N_per_m": 1.0, "outer_atoms_move_out_from_slab_middle_A": [{"Ru": -0.14}, {"Mn": 0.02, "Al": -0.15}], "moment_within_spheres_of_topmost_atoms_μB": [{"Mn": 2.9}, {"Mn": 3.93}], "their_moment_within_spheres_in_the_crystal_μB": [{"Mn": 2.97}, {"Mn": 2.97}]}, "ground_state": {"method": "r²SCAN", "program": "dft", "energy_above_hull_meV_per_atom": 0, "magnetic_order": "antiferromagnetic"}, "run_times": {"this_property": ["The learned potential PET-OMat, first guess at the structure, which DFT may not use (8 atoms): 9 s on 4 vCPUs (Intel Xeon).", "The learned potential PET-OMat, screening and relaxations of candidate slabs, 3 runs (at most 96 atoms): from 28 s (1 face) to 73 s (7 faces) on 16 vCPUs (AMD EPYC), summing to 2.2 min.", "r²SCAN relaxation in a fixed cell, 5 runs (spin-polarised, cell with vacuum): from 31 s (40 atoms, 25 k-points, 5 steps) to 4.6 min (32 atoms, 45 k-points, 7 steps) on 16 vCPUs (Intel Xeon), summing to 9.0 min.", "r²SCAN single point, 9 runs (spin-polarised): from 22 s (16 atoms, 169 k-points, cell with vacuum) to 3.9 min (32 atoms, 104 k-points, cell with vacuum) on 16 vCPUs (Intel Xeon), summing to 15 min.", "Together these used 6.9 vCPU-hours.", "These runs were for 5 cuts of its faces together."]}}